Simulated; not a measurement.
{"formula": "Zn3Fe2O7", "space_group": "Cmc2_1", "property": "orbital make-up of the electronic states", "method": {"name": "r²SCAN+U (U = 2.5 eV on Fe), with Löwdin's projections of the states", "program": "our DFT code", "known_error": "In our tests on eleven compounds of Cr to Ni, VASP's U, which acts on other orbitals than our DFT code's, gave the d states 1 to 9 points more of the valence edge, in one made the lowest empty state another band's, and moved the d states' centre up by up to 0.4 eV and the anion's p down by up to 0.6 in the five where those were compared, while another choice of orbitals often changes a share by 10 to 60% of itself."}, "notes": ["Our DFT code projects the states on free atoms' orbitals, made orthogonal by Löwdin's method, and our own script averages over energy, so counts and shares are approximate.", "A shell's centre is the mean energy of the middle 80% of its filled states, over all its element's atoms, and its marks are the means around their 10% and 90% points. Its count includes its share of the bonds, so a formally empty shell has one too.", "What a shell has below the lowest energy that is counted, as in the 2s bands of N, O and F, is left out, so its count can be short.", "In our tests against measurement (in arXiv:1505.05245 and arXiv:2007.11150), r²SCAN put the d states of Zn and Cd 1.6 to 3.2 eV too high.", "Energies are from the valence-band top, and states are counted down to −12 eV, or −17 for Zn 3d. A shell may have gaps between its marks, so its centre is a mean and needn't be a level. Weight in a distant band can pull a mark far out, and the centre too.", "The U lowers the filled states of the shell that it acts on and raises the empty ones, so these figures depend on its size.", "The shares of the highest filled and the lowest empty state are means over any states that are degenerate with them. Those within 0.3 eV can differ, since a flatter band nearby can outweigh that state.", "The rest of the states lies in shells that aren't named, such as most elements' outer s, or in no orbital, as between the atoms. Most metals' empty p shells aren't projected on, so their neighbours' counts and shares take in part of that weight.", "The remaining notes are on the crystal's structure and ground state.", "In our tests on oxides, the gap in r²SCAN with a U missed measured ones by 0.5 eV on average, and was about as often too wide as too narrow.", "r²SCAN+U can choose the wrong magnetic order, or give one to a crystal that really has none."], "caution": "The crystal's structure or ground state is in some doubt; see the notes after the results.", "values": {"filled_shells": {"Zn 3d": {"electrons_per_atom": 9.9, "centre_eV": -4.64, "lower_mark_eV": -5.7, "upper_mark_eV": -2.5}, "Fe 3d": {"electrons_per_atom": 5.6, "centre_eV": -5.74, "lower_mark_eV": -7.3, "upper_mark_eV": -2.0}, "O 2p": {"electrons_per_atom": 5.1, "centre_eV": -3.0, "lower_mark_eV": -6.2, "upper_mark_eV": -0.6}}, "shares_within_0.3_eV_of_the_valence_band_top_percent": {"O 2p": 78, "Zn 3d": 11, "Fe 3d": 9, "the rest": 2}, "shares_within_0.3_eV_of_the_conduction_band_bottom_percent": {"O 2p": 63, "Fe 3d": 30, "Zn 3d": 2, "the rest": 5}, "shares_of_the_highest_filled_state_percent": {"O 2p": 77, "Fe 3d": 11, "Zn 3d": 10, "the rest": 2}, "shares_of_the_lowest_empty_state_percent": {"O 2p": 63, "Fe 3d": 30, "Zn 3d": 2, "the rest": 5}}, "structure": {"cell": {"a": 17.679, "b": 5.248, "c": 5.121}, "sites": [["Zn", "4a", 0, 0.2261, 0], ["Zn", "8b", 0.196, 0.2685, 0.0718], ["Fe", "8b", 0.1035, 0.2579, 0.526], ["O", "4a", 0, 0.1449, 0.61], ["O", "8b", 0.0784, 0.4045, 0.2083], ["O", "8b", 0.1331, 0.0774, 0.816], ["O", "8b", 0.2044, 0.3621, 0.4588]], "relaxed_in": "r²SCAN+U (U = 2.5 eV on Fe)", "starting_structure": "a calculated one from the Alexandria database"}, "ground_state": {"method": "r²SCAN+U", "program": "our DFT code", "energy_above_hull_meV_per_atom": 116, "magnetic_order": "antiferromagnetic"}, "notes_on_the_results": {"notes": ["The remaining notes are on the crystal's structure and ground state.", "The electrons with a U may settle in several states, and this is the lowest that a search found in this cell."]}, "run_times": {"this_property": ["Our DFT code, r²SCAN+U single point with density of states (48 atoms, 72 k-points, 462-point k-mesh for the density of states, spin-polarised): 6.7 min on 16 vCPUs (AMD EPYC)."]}}